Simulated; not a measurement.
{"title": "CH₃* + H* → CH₄(g), at two neighbouring top atoms (Al–CH₃ and Ga–H) on otherwise H-covered GaN(0001)", "sort": "recombinative desorption", "process": "epitaxy on GaN from the vapour, or its doping, pretreatment or contamination", "equation": "CH₃* + H* → CH₄(g)", "surface": "H-covered GaN(0001): the face that ends in Ga. Three top atoms in four bear H, except at the reacting site. The site is two neighbouring top atoms (Al and Ga), of which the first bears CH₃ and the second H. In the equation, * marks a group on the surface.", "series": [{"series": "recombinative desorption, as the site's atoms change (reaction: CH₃* + H* → CH₄(g); crystal: GaN; face: (0001); cover of the other sites: H; site: two neighbouring top atoms)", "what_changes": "the site's atoms", "here": "at two neighbouring top atoms (Al–CH₃ and Ga–H), with one top atom in four uncovered"}, {"series": "recombinative desorption, as the reaction changes (crystal: GaN; face: (0001); cover of the other sites: H; site: two neighbouring top atoms; site's atoms: Al and Ga)", "what_changes": "the reaction", "here": "CH₃* + H* → CH₄(g), at two neighbouring top atoms (Al–CH₃ and Ga–H), with one top atom in four uncovered"}], "method": {"slab": "The slab has 8 atomic layers, and was built at the bulk's r²SCAN+rVV10 lattice constants. Its lowest two layers are held, as is the underside's ending of H on three dangling bonds in four and BF₃ on the fourth. The top's reconstruction and cover were chosen, and weren't tested against others. For this record DFT relaxed all but the 45 held atoms of the slab's 129 (AlGa₄₇B₃CH₂₀N₄₈F₉), in a periodic cell of 11.01 by 11.01 Å at 120° (1.05 nm²) that is 27.5 Å high.", "dft": "Plane-wave PAW DFT in our DFT code, with a cutoff of 570 eV (around which the plane waves fade out), a 2×2 mesh of k-points shifted from Γ by 0.5 and 0.5 of a step, Gaussian smearing of 0.02 eV and a dipole correction. Each gas is one molecule in a box, at the same cutoff. Structures were converged on r²SCAN+rVV10's own forces, to 0.03 eV/Å unless a doubt says otherwise, by our optimiser, in which a learned potential only chooses the next point. Each energy is then a single point with a search for lower electronic states, magnetic ones included. The values in HSE06-D3(BJ), rev-vdW-DF2 and RPBE are such single points on r²SCAN+rVV10's structures, and not those methods' own minima or saddles. RPBE has no dispersion term, so can put a state that dispersion binds, as it does a large adsorbed molecule, far too high.", "search": "Paths were searched with the potential PET-MAD (PET-MAD-S 1.6, learned from r²SCAN without spin), with D3(BJ) added. From 1 choice of reacting atoms it relaxed 98 poses with the bonds half made, tried to climb from 4 of them to saddles, and drove the bonds from 10 other starts, and found 13 paths, repeats included. 2 of the lowest paths were then tried in DFT. The record gives one that runs downhill from the gas if there is one, and otherwise the lowest, preferring those without side reactions. Each saddle has a negative curvature in DFT, and was followed down on both sides. A lower path, or another reaction altogether, may exist.", "zero_point_terms": "They are harmonic, from the vibrations of 12 atoms at and around the reacting bonds, with all the others held. Each is for r²SCAN+rVV10's own states, and needn't suit a method whose value is between others."}, "known_errors": ["This sort of step missed our check against measurements. Against 6 measured barriers to the desorption of H₂ from Si, Ge and diamond, and of HCl and HBr from Ge, with zero-point terms added and the lowest of our mechanisms for each, r²SCAN+rVV10 was off by 0.33 eV on average (15% of their mean size), and too high in 4. On the same structures the error was 0.34 eV (15%) in HSE06-D3(BJ), 0.43 eV (19%) in rev-vdW-DF2, 0.49 eV (21%) in RPBE. Of 8 differences over 0.3 eV between those cases, r²SCAN+rVV10 had the right sign in 8, and was off by 0.63 eV (39%) on average. Most of the references rest on desorption peaks with an assumed prefactor, and are uncertain by about 15%. The largest misses, on diamond, are each for one mechanism. ", "In 94 random steps of this kind, a second search with two to four times the tries found a path more than 0.1 eV lower, or one with no barrier, in 6, where barriers averaged 1.0 eV. Six slower ones hadn't ended, and neither search can find a mechanism that wasn't among its routes.", "On our structures, mostly of non-metals, VASP's single points repeated 133 of r²SCAN+rVV10's barriers to 0.008 eV on average (1% of their mean size), and 159 reaction energies to 0.012 eV (1%). A finer k-mesh moved such values by under 0.01 eV on average (under 1%), and by 0.17 eV at most.", "Energies are electronic ones, extrapolated to no smearing, with no zero-point, thermal or entropy terms and no spin–orbit coupling. They hold for this slab and coverage, and the slab's size wasn't varied for this case."], "reacting_bonds": {"site_and_mechanism": "the two groups join and leave", "bonds_to_form": ["C126–H125"], "bonds_to_break": ["Al6–C126", "Ga3–H125"]}, "outcome": "One saddle was found on the path. After that the atoms had to be dragged into the product's bonding, and fell out of it when they were let go, so the path's end is no minimum.", "values": [{"quantity": "barrier", "definition": "The energy of the saddle less that of the surface before the step.", "eV": {"r²SCAN+rVV10": 2.23, "HSE06-D3(BJ)": 2.33, "rev-vdW-DF2": 2.03, "RPBE": 2.08}, "agreement": "The slab's 3 methods with dispersion span 0.30 eV, or 13% of r²SCAN+rVV10's value.", "zero_point_term_to_add_eV": {"r²SCAN+rVV10": -0.07}}, {"quantity": "reaction energy", "definition": "The energy of the products apart less that of the surface before the step. It's negative where the step releases energy. The surface after is the lowest of 2 relaxed forms.", "eV": {"r²SCAN+rVV10": 2.17, "HSE06-D3(BJ)": 2.26, "rev-vdW-DF2": 1.8, "RPBE": 1.35}, "agreement": "The slab's 3 methods with dispersion agree on the sign, and span 0.46 eV, or 21% of r²SCAN+rVV10's value. RPBE, without dispersion, has the same sign as r²SCAN+rVV10.", "zero_point_term_to_add_eV": {"r²SCAN+rVV10": 0.02}}], "rate_constants": {"about": "log₁₀ of rates in s⁻¹ over one saddle at one site, by harmonic transition-state theory. Each takes its method's energies, and r²SCAN+rVV10's quantum vibrations of the atoms that the zero-point terms cover, with those under 50 cm⁻¹ raised to that. The spread is that of the methods with dispersion. It isn't the whole error, since tunnelling, other paths, anharmonic motion and the other atoms' entropy are left out. None is given where a barrier is too low for the theory, or from a molecule that the method binds by under 3kT. They haven't been checked against measurements, and aren't rates of growth or etching.", "tables": [{"of": "From the surface before the step over the saddle.", "rates": [{"celsius": 700, "log10_per_second": {"r²SCAN+rVV10": 1.7, "HSE06-D3(BJ)": 1.2, "rev-vdW-DF2": 2.7, "RPBE": 2.5}, "spread_in_decades": 1.5}, {"celsius": 900, "log10_per_second": {"r²SCAN+rVV10": 3.6, "HSE06-D3(BJ)": 3.2, "rev-vdW-DF2": 4.5, "RPBE": 4.3}, "spread_in_decades": 1.3}, {"celsius": 1100, "log10_per_second": {"r²SCAN+rVV10": 5.0, "HSE06-D3(BJ)": 4.6, "rev-vdW-DF2": 5.7, "RPBE": 5.6}, "spread_in_decades": 1.1}]}]}, "notes": ["Where two minima follow each other on the path, the saddle between them wasn't located. They can differ in conformation or in bonding."], "states": {"about": "All of these are r²SCAN+rVV10's, unless a key names another method. An atom's number is its place in the cell, and a bonded neighbour is any atom within about 1.3 times the sum of the covalent radii, which at a saddle can be a mere contact. Energies count from the surface before the step, with any arriving gas far away. An imaginary wavenumber is from DFT's curvature along a direction that the optimiser's model gave, so its size is a lower limit. Stiff vibrations are the harmonic ones above 1300 cm⁻¹, of the atoms around the reacting bonds alone. A slab's gap and edges are those of the whole thin slab at its k-points, surface states and underside included, so they aren't the material's own. Those points omit Γ, so they can overstate even the slab's gap, and serve only to compare states. Where a molecule has no bound empty level, its LUMO is a state of its box. The dipole is the whole cell's, and is positive where its positive end is on top.", "in_order": [{"state": "the surface before the step", "is": "a minimum", "energy_eV": 0.0, "lengths_Å": {"C126–H125": 3.28, "Al6–C126": 1.96, "Ga3–H125": 1.55}, "stiff_vibrations_per_cm": [1437, 1440, 1996, 3006, 3064, 3097], "bonded_neighbours_Å": {"Ga3": "H125 1.55, N17 1.97, N13 1.99, N15 1.99", "Al6": "N17 1.91, N20 1.93, N16 1.93, C126 1.96", "H125": "Ga3 1.55", "C126": "H129 1.09, H128 1.10, H127 1.10, Al6 1.96"}, "bader_charges_e": {"Ga3": 1.49, "Al6": 2.46, "H125": -0.37, "C126": -0.75}, "gap_eV": {"r²SCAN+rVV10": 3.21, "HSE06-D3(BJ)": 4.14}, "band_edges_from_the_vacuum_eV": {"r²SCAN+rVV10": {"highest_filled": -7.12, "lowest_empty": -3.91}, "HSE06-D3(BJ)": {"highest_filled": -7.67, "lowest_empty": -3.53}}, "dipole_e_Å": 0.63}, {"state": "the path's start", "is": "a minimum", "energy_eV": 0.0, "lengths_Å": {"C126–H125": 3.27, "Al6–C126": 1.96, "Ga3–H125": 1.55}}, {"state": "the saddle", "is": "a saddle", "energy_eV": 2.23, "lengths_Å": {"C126–H125": 1.38, "Al6–C126": 2.13, "Ga3–H125": 1.93}, "angles_deg": {"Al6–C126–H125": 71, "Ga3–H125–C126": 168}, "imaginary_wavenumber_per_cm": 1091, "stiff_vibrations_per_cm": [1423, 1448, 1456, 2807, 3074, 3142], "bonded_neighbours_Å": {"Ga3": "H125 1.93, N13 2.08, N15 2.09, N17 2.10", "Al6": "N17 1.84, N16 1.89, N20 1.91, C126 2.13", "H125": "C126 1.38, Ga3 1.93", "C126": "H127 1.09, H128 1.09, H129 1.12, H125 1.38, Al6 2.13"}, "bader_charges_e": {"Ga3": 0.87, "Al6": 2.48, "H125": 0.07, "C126": -0.6}, "gap_eV": {"r²SCAN+rVV10": 1.41, "HSE06-D3(BJ)": 1.99}, "dipole_e_Å": 0.86}, {"state": "intermediate 1", "is": "a minimum", "energy_eV": 1.79, "lengths_Å": {"C126–H125": 1.11, "Al6–C126": 2.53, "Ga3–H125": 2.6}}, {"state": "the path's end", "is": "no minimum, but the point to which the atoms were dragged", "energy_eV": 2.0, "lengths_Å": {"C126–H125": 1.09, "Al6–C126": 3.85, "Ga3–H125": 3.35}}, {"state": "the surface after the step", "is": "a minimum", "bonded_neighbours_Å": {"Ga3": "N13 2.15, N17 2.18, N15 2.19", "Al6": "N17 1.79, N16 1.84, N20 1.84"}, "bader_charges_e": {"Ga3": 0.66, "Al6": 2.45}, "gap_eV": {"r²SCAN+rVV10": 1.16, "HSE06-D3(BJ)": 1.67}, "band_edges_from_the_vacuum_eV": {"r²SCAN+rVV10": {"highest_filled": -5.08, "lowest_empty": -3.92}, "HSE06-D3(BJ)": {"highest_filled": -5.24, "lowest_empty": -3.57}}, "dipole_e_Å": 0.63}, {"state": "the leaving gas", "is": "a molecule of CH₄", "lengths_Å": {"C126–H125": 1.09}, "bonded_neighbours_Å": {"H125": "C126 1.09", "C126": "H128 1.09, H129 1.09, H125 1.09, H127 1.09"}, "bader_charges_e": {"H125": 0.0, "C126": 0.02}, "homo_lumo_gap_eV": {"r²SCAN+rVV10": 9.73, "HSE06-D3(BJ)": 10.18}}]}, "structures": {"about": "Positions in Å of the reacting groups and the atoms that hold them, with the vacuum along +z. The slab is periodic in its plane, so two bonded atoms may be printed a cell apart. The minima and saddles are r²SCAN+rVV10's.", "the path's start": "Ga3 0.93 1.62 16.52; Al6 3.65 3.18 16.48; N13 1.81 0.00 15.77; N15 -0.91 1.57 15.76; N16 4.58 1.64 15.77; N17 1.87 3.18 15.78; N20 4.58 4.72 15.77; H125 0.86 1.57 18.06; C126 3.68 3.18 18.43; H127 3.18 4.07 18.85; H128 3.14 2.32 18.85; H129 4.69 3.16 18.84", "the saddle": "Ga3 1.00 1.63 16.74; Al6 3.59 3.15 16.34; N13 1.80 -0.02 15.75; N15 -0.87 1.56 15.81; N16 4.57 1.63 15.78; N17 1.87 3.23 15.69; N20 4.57 4.70 15.81; H125 2.40 2.30 17.88; C126 3.48 2.94 18.46; H127 2.85 3.54 19.11; H128 3.85 2.07 18.99; H129 4.39 3.56 18.31", "the surface after the step": "Ga3 1.00 1.60 16.90; Al6 3.63 3.17 16.02; N13 1.80 -0.03 15.76; N15 -0.90 1.56 15.80; N16 4.58 1.62 15.77; N17 1.86 3.23 15.74; N20 4.59 4.73 15.78"}, "run_times": ["relaxations with the learned potential PET-MAD and D3(BJ) (129 atoms): 31 s on 8 vCPUs (AMD EPYC).", "search for the step's paths with the learned potential PET-MAD and D3(BJ) (129 atoms): 1,085 s on 16 vCPUs (Intel Xeon).", "r²SCAN+rVV10 relaxation in our DFT code, with the learned potential PET-MAD choosing the steps, 3 runs (124 to 129 atoms): 160 to 823 s each on 16 vCPUs (Intel Xeon, Intel Xeon 6975P-C).", "r²SCAN+rVV10 single point in our DFT code, with a search for lower electronic states, 8 runs (124 to 129 atoms): 150 to 610 s each on 16 vCPUs (AMD EPYC, Intel Xeon).", "r²SCAN+rVV10 search for saddles and their ends in our DFT code, with the learned potential PET-MAD choosing the steps (129 atoms): 8,461 s on 16 vCPUs (Intel Xeon).", "r²SCAN+rVV10 relaxation of a molecule in our DFT code, with the learned potential PET-MAD choosing the steps (5 atoms): 35 s on 8 vCPUs (Intel Xeon).", "r²SCAN+rVV10 single point of a molecule in our DFT code, with a search for lower electronic states (5 atoms): 27 s on 8 vCPUs (Intel Xeon).", "rev-vdW-DF2 single point of a molecule in our DFT code, with a search for lower electronic states (5 atoms): 41 s on 8 vCPUs (Intel Xeon).", "RPBE single point of a molecule in our DFT code, with a search for lower electronic states (5 atoms): 20 s on 8 vCPUs (Intel Xeon).", "HSE06-D3(BJ) single point of a molecule in our DFT code, with a search for lower electronic states (5 atoms): 39 s on 8 vCPUs (Intel Xeon).", "rev-vdW-DF2 single point in our DFT code, with a search for lower electronic states (129 atoms): 269 s on 16 vCPUs (Intel Xeon).", "RPBE single point in our DFT code, with a search for lower electronic states (129 atoms): 335 s on 16 vCPUs (Intel Xeon).", "HSE06-D3(BJ) single point in our DFT code, with a search for lower electronic states (129 atoms): 737 s on 16 vCPUs (AMD EPYC).", "rev-vdW-DF2 single points on 2 structures in our DFT code, with a search for lower electronic states (129 atoms): 301 s on 16 vCPUs (AMD EPYC).", "RPBE single points on 2 structures in our DFT code, with a search for lower electronic states (129 atoms): 554 s on 16 vCPUs (Intel Xeon).", "HSE06-D3(BJ) single points on 2 structures in our DFT code, with a search for lower electronic states (129 atoms): 52 s on one H100.", "r²SCAN+rVV10 force constants by finite differences in our DFT code, 3 runs (124 to 129 atoms): 1,619 to 3,425 s each on 16 vCPUs (Intel Xeon).", "r²SCAN+rVV10 force constants by finite differences in our DFT code (5 atoms): 163 s on 8 vCPUs (Intel Xeon)."]}